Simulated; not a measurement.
{"formula": "C10H7NS", "space_group": "P-1", "property": "orbital make-up of the electronic states", "method": {"name": "r²SCAN+rVV10, with Löwdin's projections of the states", "program": "our DFT code", "known_error": "In our tests on 61 crystals, our DFT code and VASP agreed within 0.05 eV on a centre and 1 point on a share nine times in ten, but another choice of orbitals often changes a share by 10 to 60% of itself, and typically moves a centre by 0.1 eV, or by 0.3 for an early metal's d and 0.7 for a metal's p."}, "notes": ["Our DFT code projects the states on free atoms' orbitals, made orthogonal by Löwdin's method, and our own script averages over energy, so counts and shares are approximate.", "A shell's centre is the mean energy of the middle 80% of its filled states, over all its element's atoms, and its marks are the means around their 10% and 90% points. Its count includes its share of the bonds, so a formally empty shell has one too.", "What a shell has below the lowest energy that is counted, as in the 2s bands of N, O and F, is left out, so its count can be short.", "Energies are from the valence-band top, and states are counted down to −12 eV. A shell may have gaps between its marks, so its centre is a mean and needn't be a level. Weight in a distant band can pull a mark far out, and the centre too.", "The shares of the highest filled and the lowest empty state are means over any states that are degenerate with them. Those within 0.3 eV can differ, since a flatter band nearby can outweigh that state.", "The rest of the states lies in shells that aren't named, such as most elements' outer s, or in no orbital, as between the atoms.", "The remaining notes are on the crystal's structure and ground state.", "In a crystal of molecules, the gap in r²SCAN+rVV10 was typically 35 to 45% narrower than by G₀W₀ in our tests."], "values": {"filled_shells": {"C 2p": {"electrons_per_atom": 2.8, "centre_eV": -4.74, "lower_mark_eV": -9.2, "upper_mark_eV": -1.1}, "H 1s": {"electrons_per_atom": 0.7, "centre_eV": -5.31, "lower_mark_eV": -9.1, "upper_mark_eV": -3.1}, "N 2p": {"electrons_per_atom": 3.5, "centre_eV": -3.35, "lower_mark_eV": -4.6, "upper_mark_eV": -1.8}, "S 3p": {"electrons_per_atom": 3.8, "centre_eV": -3.43, "lower_mark_eV": -7.5, "upper_mark_eV": -0.4}}, "shares_within_0.3_eV_of_the_valence_band_top_percent": {"C 2p": 71, "S 3p": 19, "N 2p": 8, "H 1s": 1, "the rest": 1}, "shares_within_0.3_eV_of_the_conduction_band_bottom_percent": {"C 2p": 71, "N 2p": 11, "S 3p": 9, "H 1s": 5, "the rest": 5}, "shares_of_the_highest_filled_state_percent": {"C 2p": 63, "S 3p": 30, "N 2p": 5, "H 1s": 1, "the rest": 1}, "shares_of_the_lowest_empty_state_percent": {"C 2p": 70, "N 2p": 13, "S 3p": 7, "H 1s": 6, "the rest": 5}}, "structure": {"cell": {"a": 6.865, "b": 7.216, "c": 9.345, "alpha": 68.33, "beta": 71.74, "gamma": 85.12}, "sites": [["C", "2i", -0.0045, 0.176, 0.309], ["C", "2i", 0.0338, 0.7102, 0.0997], ["C", "2i", 0.0366, 0.2032, 0.1468], ["C", "2i", 0.1151, 0.7331, 0.9321], ["C", "2i", 0.1506, 0.6462, 0.2082], ["C", "2i", 0.1699, 0.2451, 0.854], ["C", "2i", 0.2009, 0.7883, 0.6071], ["C", "2i", 0.2984, 0.2539, 0.6911], ["C", "2i", 0.3122, 0.6992, 0.8451], ["C", "2i", 0.3536, 0.7276, 0.6835], ["H", "2i", 0.1147, 0.1329, 0.3673], ["H", "2i", 0.2347, 0.8028, 0.482], ["H", "2i", 0.2193, 0.3324, 0.6021], ["H", "2i", 0.3306, 0.1036, 0.6891], ["H", "2i", 0.4299, 0.6488, 0.9046], ["H", "2i", 0.4453, 0.3313, 0.6568], ["H", "2i", 0.5053, 0.6976, 0.6173], ["N", "2i", 0.2482, 0.5926, 0.2964], ["S", "2i", 0.2688, 0.1737, 0.0142]], "relaxed_in": "r²SCAN+rVV10", "starting_structure": "a measured one from the Crystallography Open Database"}, "ground_state": {"method": "r²SCAN+rVV10", "program": "our DFT code", "energy_above_hull_meV_per_atom": 214, "magnetic_order": "none"}, "run_times": {"this_property": ["Our DFT code, r²SCAN+rVV10 single point with density of states (38 atoms, 48 k-points, 567-point k-mesh for the density of states): 78 s on 16 vCPUs (AMD EPYC)."]}}